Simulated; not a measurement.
{"formula": "Y3RhIn2Al3", "space_group": "P-62m", "property": "plasma frequency and Fermi velocity", "method": {"name": "r²SCAN", "program": "The DFT code and BoltzTraP2 26.3.1", "known_error": "In our tests on 28 metals, its plasma frequencies missed the measured ones by 13% in the median and were mostly too high, most of all in the magnets Fe and FeSn, at 1.7 and 2.6 times the measured."}, "notes": ["BoltzTraP2 interpolated the bands from 555 irreducible k-points. The sums over the Fermi surface are at 300 K, without spin–orbit coupling. The plasma frequency is Drude's, unscreened. All electrons are taken to have one mean free path λ, which isn't calculated. Correlations that make electrons heavier are left out."], "values": {"plasma_frequency_eV": 3.08, "rms_fermi_velocity_1e5_m_per_s": 5.22, "resistivity_times_mean_free_path_1e-16_ohm_m2": 28.0, "lowest_plasma_frequency_eV": 2.91, "highest_plasma_frequency_eV": 3.16, "resistivity_times_mean_free_path_along_best_axis_1e-16_ohm_m2": 27.7, "resistivity_times_mean_free_path_along_worst_axis_1e-16_ohm_m2": 28.2}, "structure": {"cell": {"a": 7.158, "c": 4.423}, "sites": [["Y", "3f", 0.3998, 0, 0], ["Rh", "1a", 0, 0, 0], ["In", "2d", "1/3", "2/3", 0.5], ["Al", "3g", 0.779, 0, 0.5]], "relaxed_in": "r²SCAN", "starting_structure": "a calculated one from the Alexandria database"}, "ground_state": {"method": "r²SCAN", "program": "dft", "energy_above_hull_meV_per_atom": 15, "magnetic_order": "none"}, "notes_on_the_results": {"notes": ["The plasma frequency is 3.16 eV in the ab plane and 2.91 along c, with a root mean square of 3.08. On their own k-mesh, these sums have 0.29 states per eV and atom at the Fermi level.", "The resistivity times λ is 28.2 × 10⁻¹⁶ Ω m² in the ab plane and 27.7 along c, with a harmonic mean of 28.0."]}, "run_times": {"this_property": ["r²SCAN single point with band energies, 2 runs (9 atoms, 324 k-points): 15 s (bands at 48 k-points) and 17 s (bands at 96 k-points) on 4 vCPUs (AMD EPYC).", "r²SCAN single point with band energies, 5 runs (9 atoms, 324 k-points): from 11 s (bands at 231 k-points) to 18 s (bands at 555 k-points) on 16 vCPUs, summing to 77 s.", "BoltzTraP2, band interpolation and Boltzmann transport, 4 runs (9 atoms, 7 bands): from 4 s (48 irreducible k-points) to 8 s (555 irreducible k-points) on 4 vCPUs (Intel Xeon), summing to 20 s.", "Together these used 24 vCPU-minutes."]}}